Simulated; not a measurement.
{"subject": "In₂O₃ with Nb on 1.56% of the In sites (4.8×10²⁰ cm⁻³)", "series": ["Dopants on 1.56% of the In sites of In₂O₃ (4.8×10²⁰ cm⁻³)", "Nb on In in In₂O₃"], "host": {"name": "In₂O₃", "space_group": "Ia-3", "conventional_vectors_ang": {"a": [0.0, 0.0, -10.157], "b": [0.0, 10.157, 0.0], "c": [10.157, 0.0, 0.0]}, "about": "Its lattice was relaxed beforehand in our DFT code, with r²SCAN.", "conduction_edge_at": "Γ", "valence_edge_at": "0.19 of the way from Γ to H"}, "cell": {"about": "One neutral dopant in a periodic cell with the undoped lattice, so the dopants form an ordered array, all of them substitutional, with no pairs, clusters or compensating defects. It doesn't show whether so much can be dissolved, or how much of it would be active in a real sample. In particular, one neutral dopant can't form a negative DX centre by taking another's electron.", "formula": "In63O96Nb", "nearest_dopants_apart_ang": 14.4, "vectors_ang": [[0.0, 10.157, 10.157], [10.157, 0.0, 10.157], [10.157, 10.157, 0.0]]}, "structure": {"method": "r²SCAN in VASP 6.6.1 (our patched build), on a k-mesh of 3×3×3, through Γ, with our own optimiser. PBEsol first relaxed 12 starts with no symmetry in a cell of 80 atoms: the dopant on each of the 2 distinct sites, and on the best one or two, with its neighbours moved out or in, with a bond broken in either of two ways, and shaken. r²SCAN then relaxed the lowest few there, each with the symmetry that it nearly had, and the best once more with no symmetry and a bond stretched. That search was repeated in a cell of 40 atoms, where free electrons cost more, and its best form, if new, was tried too. The lowest, and up to five others that might be lower at this concentration, were then relaxed in this cell. A form with less symmetry is taken only if it's lower by about 0.03 eV. In r²SCAN, a dopant whose valence differs from the replaced atom's began with a moment, and unless one is given lost it, or was lower without it. A hybrid's own relaxation, which wasn't run, might trap a carrier that this leaves free.", "known_error": "The search can miss a lower form for a dopant with two or more spare electrons. ", "site": "In 24d, beside 6 O", "point_group": "2", "keeps_the_site's_symmetry": true, "dopant's_move_ang": 0.04, "bonds_ang": ["O 1.945", "O 1.945", "O 1.960", "O 1.960", "O 2.161", "O 2.161"], "the_replaced_atom's_bonds_ang": ["O 2.135", "O 2.135", "O 2.205", "O 2.205", "O 2.228", "O 2.228"], "atoms_near_the_dopant_ang": ["Nb 0.000 0.000 0.000", "O -1.422 -0.862 -1.009", "O -1.422 0.862 1.009", "O 0.653 1.195 -1.409", "O 0.653 -1.195 1.409", "O 1.197 -1.386 -1.146", "O 1.197 1.386 1.146", "In 2.257 0.028 2.549", "In 2.257 -0.028 -2.549", "In -0.297 -2.221 -2.576", "In -0.298 2.221 2.576", "In 2.261 -2.557 0.313", "In 2.261 2.557 -0.313", "O 3.513 0.968 -1.108", "O 3.513 -0.968 1.108", "In -2.863 0.014 -2.560", "In -2.863 -0.014 2.560", "In -0.333 2.889 -2.542", "In -0.333 -2.889 2.542", "In -2.881 -2.569 -0.321", "In -2.881 2.569 0.321", "O -1.402 1.334 -3.490", "O -1.402 -1.335 3.490", "O 0.896 -0.965 -3.935", "O 0.896 0.965 3.935"], "other_forms": [{"energy_over_it_eV": 0.33, "site": "In 8b, beside 6 O", "point_group": "-3", "keeps_the_site's_symmetry": true, "dopant's_move_ang": 0.0, "bonds_ang": ["O 2.011", "O 2.011", "O 2.011", "O 2.011", "O 2.011", "O 2.011"]}]}, "lattice_strain": {"method": "r²SCAN in VASP 6.6.1 (our patched build): the doped cell's stress, less the undoped cell's and corrected for the plane waves' cutoff and the forces left on its atoms, over the host's stiffness. This is the strain that would free the cell, to first order, averaged over the dopant's orientations. It includes the free carriers' own effect. The bands below are at the undoped lattice, and the gap's further change is the undoped host's under this strain, in r²SCAN.", "known_error": "Against measured lattices, for 17 dopants in Si, Ge, diamond, GaAs, GaSb and two oxides, the median error in the strain over the dopants' density was 0.25 Å³, or 9%, with every sign right, which passed our check. In those oxides, Nb's in SrTiO₃ was 1% too large, and Sn's in In₂O₃ 37% too small. It has no layered host.", "mean_linear_strain_percent": 0.12, "linear_strain_over_the_dopants'_density_ang3": 2.51, "gap's_further_change_eV": -0.02}, "bands": {"method": "Each method is a self-consistent run in VASP 6.6.1 (our patched build) on the structure above, with a Gaussian smearing of 0.08 eV and no spin–orbit coupling. Our own script unfolds its orbitals by projecting them on the host's Bloch states. A doped cell's band edge is where most of the weight of the host's edge state has gone, so the dopant's own states may lie in the gap beyond it. Where the dopant splits degenerate states, an edge or valley is the mean of those that fold onto one k-point of the cell. Changes are from the same cell with no dopant, and an edge's own shift is against the mean potential at the cores of the host's atoms beyond the dopant's neighbours. A share on an atom is that of the weight within all the atoms' spheres. Carriers count as free where over half of their orbital (or 35%, if that gives a whole number of them) lies on the host's few states nearest the edge, or nearly all on its nearest dozen, and the edge itself holds some. Two filled orbitals that share one such state evenly count as one. The plane waves reach 430 eV, with the PAW files In_d_GW, Nb_sv and O_GW. The undoped host's Fermi surface for that many carriers comes from fine k-meshes of its primitive cell, in the same method, at 0 K, and gives the rigid bands' values. The unfolded band's shift and slope at one pair of k-points then give the values with the dopant, and those with the same carriers in a uniform background in its place. Those points lie away from the array's Bragg planes, on HSE06's surface for the nearest of 0.5, 1, 2 or 3 carriers in the cell. An ordered array also slows an orbital just by mixing in the host's states that it folds nearby, as a random alloy wouldn't. So the slope is divided by that which the same mixture of up to 14 of the nearest would have in the rigid bands. The Fermi level and the edges keep the array's repulsion between those states, except among nearly level ones, whose mean is taken. The optical mass is ne²/ε₀ωp², with ωp unscreened, so a measured plasma edge lies lower by about √ε∞. It has no enhancement by phonons. None of these functionals has the carriers' dynamical screening, which narrows a real doped crystal's gap, and only the hybrid has part of their exchange. The absorption edge is the lowest vertical transition that the carriers don't block, whether or not it's allowed, with no excitons or band tails. The band that holds no carriers is taken to shift as its edge does. The array folds host states near the conduction edge onto each other, and the dopant's self-consistent potential mixes them. The scattering potential is the root-mean-square matrix element between those that first become nearly level, about 0.99 eV from the edge and 0.54 Å⁻¹ apart, times the cell's volume. Where a second band is nearly level at the same wavevector, the mean includes the element with it too, which may be zero by symmetry. In the Born approximation the rate of scattering between them goes as its square. It isn't a mobility, and says nothing of scattering between other states. It's left out where the dopant mixes them strongly with further levels. Levels are from the doped cell's valence edge, and their ranges are over the k-points that were run. The dopant's own are the states with over a quarter of their weight on it, within the energies that were looked at.", "known_error": "The masses missed our check against measured plasma energies: for 10 pairs of host and dopant, HSE06's median error was 32%, and the meta-GGAs' 19 to 34%. In HSE06, Mo in In₂O₃ got no mass, and counts as a miss. P in Ge was within 1%, Sn in In₂O₃ about 10% too light, C in GaAs 45% too heavy, and Nb in SrTiO₃ 65% too light. Two labs' masses for Al in ZnO themselves differ by a factor of 1.8. The rise of the absorption edge, or of the Fermi level over the valence edge, missed our check: for 10 donors in oxides and GaN, HSE06's was always above the measured one, by a median of 0.24 eV, or 82%, and the meta-GGAs' by 0.23 to 0.29 eV. It had the right order in 39 of the 41 pairs of one lab's samples that differ by over 0.05 eV. The gap's narrowing by carriers missed our check: for Si in β-Ga₂O₃ and Zn in GaAs, HSE06 gave only about 12% of that inferred from measurements, and the meta-GGAs about 5%. In our tests on F in ZnO and Al in Si, a cutoff of 620 eV with finer grids moved the meta-GGAs' change of gap, Fermi level and mass by at most 1%. For Al in 54 atoms of Si, a finer k-mesh moved HSE06's by 3%, 1% and under 1%. The array's shape matters. For 147 dopants in two shapes of cell, scaled to one concentration, r²SCAN's change of gap differed by a median of 0.012 eV (28% of it), and for one in ten by over 0.04 eV, or more than its own size. Between two shapes of cell, for 120 donors and acceptors in r²SCAN, the dopant's effect on the Fermi level differed by a median of 0.006 eV (2% of its depth), and for one in ten by over 0.04 eV (9%). Its effect on the mass differed by under 4% of the mass for nine in ten. ", "r²SCAN, a meta-GGA": {"k_mesh": "3×3×3, through Γ", "spin": "It was run without spin.", "outcome": "Each dopant gives 2 free electrons to the host's conduction band, or 9.5×10²⁰ cm⁻³.", "undoped_gap_eV": 1.647, "gap_change_eV": 0.031, "conduction_edge": {"shift_eV": -0.004, "weight_kept_percent": 99, "on_the_dopant_percent": 0.3}, "valence_edge": {"shift_eV": -0.035, "weight_kept_percent": 92, "on_the_dopant_percent": 0.0, "split_between": [{"shift_eV": -0.203, "weight_percent": 19}, {"shift_eV": -0.004, "weight_percent": 76}]}, "free_electrons": {"with_the_dopant": {"fermi_level_above_the_conduction_edge_eV": 1.181, "fermi_level_above_the_valence_edge_eV": 2.859, "absorption_edge's_rise_eV": 1.223, "optical_mass_in_electron_masses": 0.396, "unscreened_plasma_energy_eV": 1.82}, "undoped_in_a_uniform_background": {"gap_change_eV": -0.02, "fermi_level_above_the_conduction_edge_eV": 1.212, "absorption_edge's_rise_eV": 1.204, "optical_mass_in_electron_masses": 0.388, "unscreened_plasma_energy_eV": 1.84}, "undoped_with_rigid_bands": {"fermi_level_above_the_conduction_edge_eV": 1.207, "absorption_edge's_rise_eV": 1.219, "optical_mass_in_electron_masses": 0.389, "unscreened_plasma_energy_eV": 1.84, "states_at_the_fermi_level_per_eV_cm3": 1.6e+21}, "rigid_bands'_change_with_spin_orbit_coupling": {"fermi_level's_depth_eV": -0.001, "optical_mass_percent": 0}}, "band_at_the_fermi_surface": {"slope_over_the_undoped_band's": 0.98, "with_only_the_seven_nearest_put_down_to_the_array": 0.98, "with_the_array's_own_slowing": 0.97, "weight_kept_percent": 98, "on_the_dopant_percent": 0.5, "mostly_in_its_shell": "d", "on_the_replaced_atom_when_undoped_percent": 0.8}, "scattering_potential_for_electrons_eV_ang3": 66.0, "dopant's_own_levels": [{"shell": "d", "lies": "in the conduction band", "mean_eV": 3.46, "range_eV": [3.31, 3.6], "filled_percent": 0, "on_the_dopant_percent": 61}, {"shell": "d", "lies": "in the conduction band", "mean_eV": 4.23, "range_eV": [3.92, 4.4], "filled_percent": 0, "on_the_dopant_percent": 46}], "energies_looked_at_eV": [-1.2, 5.2], "notes": ["The dopant's effect on the Fermi level's depth is uncertain, as another method's note shows."]}, "TASK, a meta-GGA made for band gaps": {"k_mesh": "3×3×3, through Γ", "spin": "It was run without spin.", "outcome": "Each dopant gives 2 free electrons to the host's conduction band, or 9.5×10²⁰ cm⁻³.", "undoped_gap_eV": 2.666, "gap_change_eV": 0.001, "conduction_edge": {"shift_eV": -0.036, "weight_kept_percent": 99, "on_the_dopant_percent": 0.3}, "valence_edge": {"shift_eV": -0.037, "weight_kept_percent": 92, "on_the_dopant_percent": 0.0, "split_between": [{"shift_eV": -0.212, "weight_percent": 19}, {"shift_eV": -0.003, "weight_percent": 76}]}, "free_electrons": {"with_the_dopant": {"fermi_level_above_the_conduction_edge_eV": 1.087, "fermi_level_above_the_valence_edge_eV": 3.754, "absorption_edge's_rise_eV": 1.102, "optical_mass_in_electron_masses": 0.412, "unscreened_plasma_energy_eV": 1.79}, "undoped_in_a_uniform_background": {"gap_change_eV": -0.051, "fermi_level_above_the_conduction_edge_eV": 1.119, "absorption_edge's_rise_eV": 1.082, "optical_mass_in_electron_masses": 0.394, "unscreened_plasma_energy_eV": 1.83}, "undoped_with_rigid_bands": {"fermi_level_above_the_conduction_edge_eV": 1.11, "absorption_edge's_rise_eV": 1.124, "optical_mass_in_electron_masses": 0.396, "unscreened_plasma_energy_eV": 1.82, "states_at_the_fermi_level_per_eV_cm3": 1.6e+21}}, "band_at_the_fermi_surface": {"slope_over_the_undoped_band's": 0.96, "with_only_the_seven_nearest_put_down_to_the_array": 0.96, "with_the_array's_own_slowing": 0.95, "weight_kept_percent": 93, "on_the_dopant_percent": 3.0, "mostly_in_its_shell": "d", "on_the_replaced_atom_when_undoped_percent": 0.9}, "scattering_potential_for_electrons_eV_ang3": 69.0, "dopant's_own_levels": [{"shell": "d", "lies": "in the conduction band", "mean_eV": 3.96, "range_eV": [3.84, 4.13], "filled_percent": 1, "on_the_dopant_percent": 58}, {"shell": "d", "lies": "in the conduction band", "mean_eV": 4.72, "range_eV": [4.49, 4.92], "filled_percent": 0, "on_the_dopant_percent": 41}], "energies_looked_at_eV": [-1.1, 6.2], "notes": ["The dopant's effect on the Fermi level's depth is uncertain. Against the uniform background it's -0.03 eV by the sampled k-points, but -0.08 eV by the two cells' own k-meshes, of a depth of 1.09 eV."]}, "LAK, a meta-GGA made for gaps and bonding": {"k_mesh": "3×3×3, through Γ", "spin": "It was run without spin.", "outcome": "Each dopant gives 2 free electrons to the host's conduction band, or 9.5×10²⁰ cm⁻³.", "undoped_gap_eV": 1.917, "gap_change_eV": 0.036, "conduction_edge": {"shift_eV": 0.003, "weight_kept_percent": 99, "on_the_dopant_percent": 0.3}, "valence_edge": {"shift_eV": -0.033, "weight_kept_percent": 92, "on_the_dopant_percent": 0.0, "split_between": [{"shift_eV": -0.197, "weight_percent": 20}, {"shift_eV": -0.001, "weight_percent": 75}]}, "free_electrons": {"with_the_dopant": {"fermi_level_above_the_conduction_edge_eV": 1.144, "fermi_level_above_the_valence_edge_eV": 3.097, "absorption_edge's_rise_eV": 1.19, "optical_mass_in_electron_masses": 0.401, "unscreened_plasma_energy_eV": 1.81}, "undoped_in_a_uniform_background": {"gap_change_eV": -0.005, "fermi_level_above_the_conduction_edge_eV": 1.174, "absorption_edge's_rise_eV": 1.178, "optical_mass_in_electron_masses": 0.391, "unscreened_plasma_energy_eV": 1.83}, "undoped_with_rigid_bands": {"fermi_level_above_the_conduction_edge_eV": 1.172, "absorption_edge's_rise_eV": 1.182, "optical_mass_in_electron_masses": 0.392, "unscreened_plasma_energy_eV": 1.83, "states_at_the_fermi_level_per_eV_cm3": 1.6e+21}}, "band_at_the_fermi_surface": {"slope_over_the_undoped_band's": 0.98, "with_only_the_seven_nearest_put_down_to_the_array": 0.98, "with_the_array's_own_slowing": 0.97, "weight_kept_percent": 97, "on_the_dopant_percent": 0.8, "mostly_in_its_shell": "d", "on_the_replaced_atom_when_undoped_percent": 0.9}, "scattering_potential_for_electrons_eV_ang3": 62.0, "dopant's_own_levels": [{"shell": "d", "lies": "in the conduction band", "mean_eV": 3.59, "range_eV": [3.49, 3.77], "filled_percent": 0, "on_the_dopant_percent": 65}, {"shell": "d", "lies": "in the conduction band", "mean_eV": 4.31, "range_eV": [4.11, 4.42], "filled_percent": 0, "on_the_dopant_percent": 50}], "energies_looked_at_eV": [-1.2, 5.5], "notes": ["The dopant's effect on the Fermi level's depth is uncertain, as another method's note shows."]}, "no_result": {"HSE06": "It wasn't run in this cell."}, "agreement": "The methods agree on the number of free carriers. At the undoped lattice the gap widens in r²SCAN and LAK, and changes by no more than 0.01 eV in TASK. Against the rigid bands', the optical mass changes by no more than 8% in r²SCAN, TASK and LAK."}, "run_times": ["PBEsol relaxation of a doped cell in VASP, 12 runs (80 atoms): 411 to 1,375 s each on 16 vCPUs (AMD EPYC).", "r²SCAN relaxation of a doped cell in VASP, 19 runs (40 to 160 atoms): 606 to 21,393 s each on 32 vCPUs (AMD EPYC, Intel Xeon).", "PBEsol relaxation of a doped cell in VASP, 12 runs (40 atoms): 180 to 638 s each on 8 vCPUs (AMD EPYC, Intel Xeon).", "r²SCAN relaxation of a doped cell in VASP, 2 runs (40 atoms): 1,222 to 1,366 s each on 16 vCPUs (Intel Xeon).", "r²SCAN bands of the doped cell in VASP (160 atoms): 9,184 s on 32 vCPUs (AMD EPYC).", "r²SCAN bands of the undoped cell in VASP (160 atoms): 3,623 s on 32 vCPUs (Intel Xeon).", "r²SCAN bands of the undoped cell with carriers in a uniform background in VASP (160 atoms): 4,944 s on 32 vCPUs (AMD EPYC).", "TASK bands of the doped cell in VASP (160 atoms): 8,597 s on 32 vCPUs (Intel Xeon).", "TASK bands of the undoped cell in VASP (160 atoms): 4,369 s on 32 vCPUs (Intel Xeon).", "TASK bands of the undoped cell with carriers in a uniform background in VASP (160 atoms): 4,701 s on 32 vCPUs (AMD EPYC).", "LAK bands of the doped cell in VASP (160 atoms): 8,278 s on 32 vCPUs (Intel Xeon).", "LAK bands of the undoped cell in VASP (160 atoms): 3,950 s on 32 vCPUs (Intel Xeon).", "LAK bands of the undoped cell with carriers in a uniform background in VASP (160 atoms): 3,936 s on 32 vCPUs (Intel Xeon).", "r²SCAN stress of the doped cell in VASP (160 atoms): 9,318 s on 32 vCPUs (AMD EPYC).", "r²SCAN stress of the undoped cell in VASP (160 atoms): 5,708 s on 32 vCPUs (Intel Xeon)."]}